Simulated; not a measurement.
{"formula": "FeV(P2O7)2", "space_group": "P1", "property": "electric field gradients and quadrupole couplings", "method": {"name": "r²SCAN+U (U = 2.5 eV on Fe and 1 eV on V)", "program": "dft", "known_error": "In our tests on 74 crystals, none a known magnet or with a U, 83 quadrupole couplings lay typically 10% from the measured ones, but small ones can be far off, and in four salts with nearly degenerate d orbitals Fe's Mössbauer splittings were mostly 1.6 to 3 times too large."}, "notes": ["The gradients are for atoms at rest. Vzz is the tensor's principal value of largest size. A coupling is the size of eQVzz/h, for the isotope's tabulated quadrupole moment Q (Stone, IAEA, INDC(NDS)-0833, 2021). A site's number counts its element's sites in the structure's order.", "The gradients are those of the magnetic state, whose order, uneven filling of the orbitals or slight distortion can give a site a gradient or an asymmetry that the structure's symmetry forbids. Where it makes a site's atoms differ, the largest is given. An NQR line leaves out the hyperfine field of that order, which would split it.", "The remaining notes are on the crystal's structure and ground state.", "In our tests on oxides, the gap in r²SCAN with a U missed measured ones by 0.5 eV on average, and was about as often too wide as too narrow.", "r²SCAN+U can choose the wrong magnetic order, or give one to a crystal that really has none."], "caution": "Some of these results are doubtful; see the notes after them.", "values": {"sites": {"Fe": {"Vzz_1e21_V_per_m2": 1.6, "asymmetry": 0.35}, "V": {"Vzz_1e21_V_per_m2": -3.36, "asymmetry": 0.48, "Vzz_axis": "towards a neighbouring O", "isotope": "51V", "quadrupole_coupling_size_MHz": 4.23, "highest_NQR_line_MHz": 0.884}, "P1": {"Vzz_1e21_V_per_m2": 5.36, "asymmetry": 0.95}, "P2": {"Vzz_1e21_V_per_m2": 6.21, "asymmetry": 0.78}, "P3": {"Vzz_1e21_V_per_m2": -4.24, "asymmetry": 0.81}, "P4": {"Vzz_1e21_V_per_m2": -4.37, "asymmetry": 0.93}, "O1": {"Vzz_1e21_V_per_m2": 9.92, "asymmetry": 0.08, "isotope": "17O", "quadrupole_coupling_size_MHz": 6.14, "highest_NQR_line_MHz": 1.84}, "O2": {"Vzz_1e21_V_per_m2": 10.1, "asymmetry": 0.0, "isotope": "17O", "quadrupole_coupling_size_MHz": 6.24, "highest_NQR_line_MHz": 1.87}, "O3": {"Vzz_1e21_V_per_m2": 9.24, "asymmetry": 0.1, "isotope": "17O", "quadrupole_coupling_size_MHz": 5.72, "highest_NQR_line_MHz": 1.71}, "O4": {"Vzz_1e21_V_per_m2": 10.4, "asymmetry": 0.1, "isotope": "17O", "quadrupole_coupling_size_MHz": 6.46, "highest_NQR_line_MHz": 1.93}, "O5": {"Vzz_1e21_V_per_m2": 9.28, "asymmetry": 0.21, "isotope": "17O", "quadrupole_coupling_size_MHz": 5.74, "highest_NQR_line_MHz": 1.71}, "O6": {"Vzz_1e21_V_per_m2": 9.47, "asymmetry": 0.08, "isotope": "17O", "quadrupole_coupling_size_MHz": 5.86, "highest_NQR_line_MHz": 1.76}, "O7": {"Vzz_1e21_V_per_m2": 9.0, "asymmetry": 0.19, "isotope": "17O", "quadrupole_coupling_size_MHz": 5.57, "highest_NQR_line_MHz": 1.66}, "O8": {"Vzz_1e21_V_per_m2": 9.77, "asymmetry": 0.1, "isotope": "17O", "quadrupole_coupling_size_MHz": 6.05, "highest_NQR_line_MHz": 1.81}, "O9": {"Vzz_1e21_V_per_m2": 12.8, "asymmetry": 0.55, "isotope": "17O", "quadrupole_coupling_size_MHz": 7.94, "highest_NQR_line_MHz": 2.26}, "O10": {"Vzz_1e21_V_per_m2": 9.22, "asymmetry": 0.45, "isotope": "17O", "quadrupole_coupling_size_MHz": 5.71, "highest_NQR_line_MHz": 1.65}, "O11": {"Vzz_1e21_V_per_m2": 9.61, "asymmetry": 0.21, "isotope": "17O", "quadrupole_coupling_size_MHz": 5.95, "highest_NQR_line_MHz": 1.77}, "O12": {"Vzz_1e21_V_per_m2": 8.79, "asymmetry": 0.33, "isotope": "17O", "quadrupole_coupling_size_MHz": 5.44, "highest_NQR_line_MHz": 1.6}, "O13": {"Vzz_1e21_V_per_m2": 12.9, "asymmetry": 0.48, "isotope": "17O", "quadrupole_coupling_size_MHz": 7.96, "highest_NQR_line_MHz": 2.29}, "O14": {"Vzz_1e21_V_per_m2": 8.81, "asymmetry": 0.2, "isotope": "17O", "quadrupole_coupling_size_MHz": 5.46, "highest_NQR_line_MHz": 1.62}}}, "structure": {"cell": {"a": 4.811, "b": 6.958, "c": 7.948, "alpha": 89.51, "beta": 89.06, "gamma": 74.05}, "sites": [["Fe", "1a", -0.0037, 0.0012, 0.0007], ["V", "1a", 0.4274, 0.5402, 0.4986], ["P", "1a", 0.4546, 0.1588, 0.76], ["P", "1a", 0.6017, 0.7633, 0.1792], ["P", "1a", 0.8202, 0.7726, 0.6864], ["P", "1a", 0.9845, 0.3775, 0.2637], ["O", "1a", 0.0748, 0.1876, 0.168], ["O", "1a", 0.0661, 0.7096, 0.5561], ["O", "1a", 0.1824, 0.1034, 0.8024], ["O", "1a", 0.2477, 0.4401, 0.3229], ["O", "1a", 0.3655, 0.8015, 0.0536], ["O", "1a", 0.386, 0.3458, 0.6434], ["O", "1a", 0.4827, 0.7369, 0.3594], ["O", "1a", 0.6153, 0.6388, 0.6695], ["O", "1a", 0.6453, 0.9923, 0.6321], ["O", "1a", 0.6335, 0.183, 0.9068], ["O", "1a", 0.782, 0.3752, 0.4165], ["O", "1a", 0.781, 0.9078, 0.1866], ["O", "1a", 0.8077, 0.5438, 0.1395], ["O", "1a", 0.9242, 0.7759, 0.8615]], "relaxed_in": "r²SCAN+U (U = 2.5 eV on Fe and 1 eV on V)", "starting_structure": "a calculated one from the Materials Project"}, "ground_state": {"method": "r²SCAN+U", "program": "dft", "energy_above_hull_meV_per_atom": 27, "magnetic_order": "antiferromagnetic"}, "notes_on_the_results": {"notes": ["By Löwdin's projections, V's d orbitals hold 3.03 electrons, and dxy + dx²−y² − (dxz + dyz)/2 − dz² is −0.04, with z along the axis of Vzz. These counts move charge from anions to cations, so they compare only between sites with like neighbours, and to about 0.03 electron. A positive imbalance makes Vzz more positive, but uneven p orbitals, which aren't counted, often outweigh it.", "Where the asymmetry is near 1, Vzz's sign and axis say little."]}, "run_times": {"this_property": ["r²SCAN+U single point with electric field gradients (40 atoms, 80 k-points, spin-polarised): 70 s on 16 vCPUs (AMD EPYC).", "r²SCAN+U single point (40 atoms, 80 k-points, spin-polarised): 93 s on 16 vCPUs (AMD EPYC).", "Together these used 43 vCPU-minutes."]}}